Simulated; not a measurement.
{"formula": "Hg", "space_group": "P6/mmm", "property": "surface energy and work function", "of": {"face": "(1 0 -1 0)", "termination": "Hg, with Hg at 1.57 Å beneath it as cut"}, "method": {"name": "r²SCAN on a slab", "program": "dft", "known_error": "In our r²SCAN tests, work functions were 0.2 eV too low on average and up to 0.7 (37 faces of 16 crystals), and five elements' mean surface energies within 21% of measurement; compounds' are untested."}, "notes": ["The surface stress is rough: in our test on one face of a metal, it went from 0.8 to 1.9 N/m with the mesh and the thickness.", "The cut breaks 34.8 Hg–Hg (3.14 to 3.52 Å) bonds per nm², for the two new faces together.", "The slab is bare and stoichiometric. A learned potential (PET-OMat) chose its cut and starting positions, from which r²SCAN relaxed it. A reconstruction may have been missed, and no other thickness was tried.", "The values leave out spin–orbit coupling."], "caution": "Some of these results are doubtful; see the notes after them.", "structure": {"cell": {"a": 5.439, "c": 3.169}, "sites": [["Hg", "1a", 0, 0, 0], ["Hg", "2d", "1/3", "2/3", 0.5]], "relaxed_in": "r²SCAN", "starting_structure": "a calculated one from the Materials Project", "slab": {"atoms": 9, "thickness_A": 14.1, "surface_cell": {"a": 3.17, "b": 5.44, "gamma": 90.0}}}, "values": {"surface_energy_J_per_m2": 0.25, "work_function_eV": 4.3, "tensile_surface_stress_averaged_over_directions_N_per_m": 0.0, "outer_atoms_move_out_from_slab_middle_A": {"Hg": -0.02}}, "measured": ["Measured on Hg (solid, R-3m): work function 4.49 eV (83 to 234 K, photoelectric threshold).", "Measured on Hg (solid, R-3m): work function 4.43 eV (polycrystal, 173 K)."], "ground_state": {"method": "r²SCAN", "program": "dft", "energy_above_hull_meV_per_atom": 0, "magnetic_order": "none"}, "notes_on_the_results": {"notes": ["The atoms of so soft a crystal can stay where the learned potential left them, with forces under the limit, so the outer atoms' moves are unsure.", "Another cut of this face gives 0.25 J/m², as the mean of its two sides."]}, "run_times": {"this_property": ["The learned potential PET-OMat, first guess at the structure, which DFT may not use (3 atoms): 9 s on 4 vCPUs (AMD EPYC).", "The learned potential PET-OMat, screening and relaxations of candidate slabs, 3 runs (at most 112 atoms): from 51 s (1 face) to 3.6 min (11 faces) on 16 vCPUs (AMD EPYC), summing to 5.4 min.", "r²SCAN relaxation in a fixed cell, 5 runs (cell with vacuum): from 11 s (9 atoms, 84 k-points, 4 steps) to 98 s (30 atoms, 30 k-points, 7 steps) on 16 vCPUs (AMD EPYC), summing to 3.2 min.", "r²SCAN single point, 3 runs: from 13 s (6 atoms, 1,260 k-points) to 81 s (30 atoms, 63 k-points, cell with vacuum) on 16 vCPUs (AMD EPYC), summing to 2.4 min.", "r²SCAN single point, 6 runs: from 9 s (3 atoms, 2,100 k-points) to 50 s (3 atoms, 2,646 k-points) on 4 vCPUs (AMD EPYC), summing to 3.0 min.", "Together these used 3.1 vCPU-hours.", "These runs were for 5 cuts of its faces together."]}}